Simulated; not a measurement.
{"material": "amorphous Y₀.₇Hf₀.₃O₁.₆₅ on GaN", "family": "amorphous insulators on GaN and silicon carbide", "design": {"channel": "GaN", "host": "Y", "guest": "Hf", "share": 0.3, "nitrogen": 0}, "what": "one periodic stack of partly crystallised Y₀.₇Hf₀.₃O₁.₆₅ and GaN(0001), with two interfaces", "formula": "Ga120Hf12Y28H18N120O75", "method": "Quenched from the melt with the learned potential PET-MAD, and partly relaxed in r²SCAN with the channel's inner planes held. The barriers use this stack's line-up, HSE06 edges for the channel, and dielectric-dependent PBE0 edges for the vibrating glass. The channel is two mirrored halves, whose backs are capped with hydrogen and face each other across a gap.", "check_against_measurements": {"summary": "Barriers for holes were compared with 18 photoemission values from three groups, mostly of simple oxides on GaN. A change of insulator within one group's values was 0.63 eV off, against 1.03 eV for predicting no change, but among the metal oxides alone it was hardly better than predicting no change. Barriers for electrons failed the same check (1.6 eV off, no better than no change), and oxynitrides, the interface's own dipole and the other properties are unchecked.", "properties": {"barrier for holes": {"bar": "missed, with an error in a change of 0.63 eV, where 0.5 was allowed and predicting no change gives 1.03", "least_change_taken_as_resolved": "0.65 eV"}}, "failed": {"barrier for electrons": "an error in a change of 1.63 eV, against a bar of 0.50 and 1.60 for predicting no change"}}, "known_limit": "Against 12 measured cases on GaN and SiC, ten of this method's conduction edges were within about 0.8 eV, as often high as low. MgO's was about 3 eV too low, and that of an oxide of Al and Ti 1.5 eV too high. So a change in the barrier for electrons between insulators was no better than predicting none.", "caveats": ["By our own rule, a cell is partly crystallised if its cations' strongest Bragg peak is over half a perfect crystal's. Glassy ones have 0.15 to 0.4 of it, and some lie between.", "The hybrid's gaps of these glasses can miss those of real films by about 2 eV either way. Silica's is 9.9 eV against a measured 8.9 (Afanas'ev and Stesmans, 2000), and MgO's barriers on GaN are 2.3 eV for holes and 0.1 for electrons, against a measured 1.2 and 2.8 (Supardan and colleagues, 2019)."], "quench_ps": 13.8, "partly_crystallised": true, "strongest_bragg_peak_of_the_cations": 0.638, "barriers_ev": {"electrons": 1.736, "holes": 1.004}, "r2scan_gap_at_one_k_point_ev": 2.425, "largest_force_left_ev_angstrom": 0.073, "structure_from_learned_potential": {"lattice_angstrom": [[9.567, 5.524, 0.0], [-9.567, 5.524, 0.0], [0.0, 0.0, 45.236]], "sites_fractional": [["Ga", 0.9984, 0.499, 0.6204], ["Ga", 0.1702, 0.8358, 0.6205], ["Ga", 0.0072, 0.0069, 0.6218], ["Ga", 0.1749, 0.3391, 0.6191], ["Ga", 0.3353, 0.6689, 0.6211], ["Ga", 0.3372, 0.1725, 0.6197], ["Ga", 0.5065, 0.5093, 0.6209], ["Ga", 0.6723, 0.837, 0.6215], ["Ga", 0.504, 0.9989, 0.6212], ["Ga", 0.6656, 0.3308, 0.6179], ["Ga", 0.8377, 0.6686, 0.6159], ["Ga", 0.8383, 0.1706, 0.6194], ["N", 0.1667, 0.6676, 0.6068], ["N", 0.337, 0.0036, 0.6072], ["N", 0.1703, 0.1699, 0.6058], ["N", 0.3399, 0.506, 0.6058], ["N", 0.5041, 0.8329, 0.6066], ["N", 0.5013, 0.3391, 0.6058], ["N", 0.6716, 0.6727, 0.6054], ["N", 0.8387, 0.0023, 0.6069], ["N", 0.6684, 0.1639, 0.6054], ["N", 0.8338, 0.4975, 0.6049], ["N", 0.007, 0.8412, 0.6061], ["N", 0.0061, 0.3377, 0.606], ["Ga", 0.1669, 0.6667, 0.5632], ["Ga", 0.3341, 0.0005, 0.5633], ["Ga", 0.1668, 0.1666, 0.5628], ["Ga", 0.3346, 0.5012, 0.5629], ["Ga", 0.5007, 0.8331, 0.5634], ["Ga", 0.4997, 0.3344, 0.5627], ["Ga", 0.6662, 0.6675, 0.5625], ["Ga", 0.834, 0.9997, 0.5634], ["Ga", 0.6666, 0.1654, 0.5626], ["Ga", 0.8337, 0.499, 0.5621], ["Ga", 0.0021, 0.8358, 0.5627], ["Ga", 0.0008, 0.3341, 0.5628], ["N", 0.0, 0.5, 0.5487], ["N", 0.1667, 0.8333, 0.5487], ["N", 0.0, 0.0, 0.5487], ["N", 0.1667, 0.3333, 0.5487], ["N", 0.3333, 0.6667, 0.5487], ["N", 0.3333, 0.1667, 0.5487], ["N", 0.5, 0.5, 0.5487], ["N", 0.6667, 0.8333, 0.5487], ["N", 0.5, 0.0, 0.5487], ["N", 0.6667, 0.3333, 0.5487], ["N", 0.8333, 0.6667, 0.5487], ["N", 0.8333, 0.1667, 0.5487], ["Ga", 0.0, 0.5, 0.5054], ["Ga", 0.1667, 0.8333, 0.5054], ["Ga", 0.0, 0.0, 0.5054], ["Ga", 0.1667, 0.3333, 0.5054], ["Ga", 0.3333, 0.6667, 0.5054], ["Ga", 0.3333, 0.1667, 0.5054], ["Ga", 0.5, 0.5, 0.5054], ["Ga", 0.6667, 0.8333, 0.5054], ["Ga", 0.5, 0.0, 0.5054], ["Ga", 0.6667, 0.3333, 0.5054], ["Ga", 0.8333, 0.6667, 0.5054], ["Ga", 0.8333, 0.1667, 0.5054], ["N", 0.1667, 0.6667, 0.4913], ["N", 0.3333, 1.0, 0.4913], ["N", 0.1667, 0.1667, 0.4913], ["N", 0.3333, 0.5, 0.4913], ["N", 0.5, 0.8333, 0.4913], ["N", 0.5, 0.3333, 0.4913], ["N", 0.6667, 0.6667, 0.4913], ["N", 0.8333, 1.0, 0.4913], ["N", 0.6667, 0.1667, 0.4913], ["N", 0.8333, 0.5, 0.4913], ["N", 0.0, 0.8333, 0.4913], ["N", 1.0, 0.3333, 0.4913], ["Ga", 0.1667, 0.6667, 0.448], ["Ga", 0.3333, 1.0, 0.448], ["Ga", 0.1667, 0.1667, 0.448], ["Ga", 0.3333, 0.5, 0.448], ["Ga", 0.5, 0.8333, 0.448], ["Ga", 0.5, 0.3333, 0.448], ["Ga", 0.6667, 0.6667, 0.448], ["Ga", 0.8333, 1.0, 0.448], ["Ga", 0.6667, 0.1667, 0.448], ["Ga", 0.8333, 0.5, 0.448], ["Ga", 0.0, 0.8333, 0.448], ["Ga", 1.0, 0.3333, 0.448], ["N", 0.0, 0.5, 0.4339], ["N", 0.1667, 0.8333, 0.4339], ["N", 0.0, 0.0, 0.4339], ["N", 0.1667, 0.3333, 0.4339], ["N", 0.3333, 0.6667, 0.4339], ["N", 0.3333, 0.1667, 0.4339], ["N", 0.5, 0.5, 0.4339], ["N", 0.6667, 0.8333, 0.4339], ["N", 0.5, 0.0, 0.4339], ["N", 0.6667, 0.3333, 0.4339], ["N", 0.8333, 0.6667, 0.4339], ["N", 0.8333, 0.1667, 0.4339], ["Ga", 0.0, 0.5, 0.3906], ["Ga", 0.1667, 0.8333, 0.3906], ["Ga", 0.0, 0.0, 0.3906], ["Ga", 0.1667, 0.3333, 0.3906], ["Ga", 0.3333, 0.6667, 0.3906], ["Ga", 0.3333, 0.1667, 0.3906], ["Ga", 0.5, 0.5, 0.3906], ["Ga", 0.6667, 0.8333, 0.3906], ["Ga", 0.5, 0.0, 0.3906], ["Ga", 0.6667, 0.3333, 0.3906], ["Ga", 0.8333, 0.6667, 0.3906], ["Ga", 0.8333, 0.1667, 0.3906], ["N", 0.1667, 0.6667, 0.3764], ["N", 0.3333, 1.0, 0.3764], ["N", 0.1667, 0.1667, 0.3764], ["N", 0.3333, 0.5, 0.3764], ["N", 0.5, 0.8333, 0.3764], ["N", 0.5, 0.3333, 0.3764], ["N", 0.6667, 0.6667, 0.3764], ["N", 0.8333, 1.0, 0.3764], ["N", 0.6667, 0.1667, 0.3764], ["N", 0.8333, 0.5, 0.3764], ["N", 0.0, 0.8333, 0.3764], ["N", 1.0, 0.3333, 0.3764], ["H", 0.3333, 1.0, 0.3539], ["H", 0.1667, 0.1667, 0.3539], ["H", 0.3333, 0.5, 0.3539], ["H", 0.5, 0.8333, 0.3539], ["H", 0.6667, 0.6667, 0.3539], ["H", 0.6667, 0.1667, 0.3539], ["H", 0.8333, 0.5, 0.3539], ["H", 0.0, 0.8333, 0.3539], ["H", 1.0, 0.3333, 0.3539], ["Ga", 0.9955, 0.4994, 0.0091], ["Ga", 0.1598, 0.8329, 0.9981], ["Ga", 0.996, 0.9961, 0.9985], ["Ga", 0.1666, 0.3329, 0.0007], ["Ga", 0.3243, 0.662, 0.9994], ["Ga", 0.3299, 0.1645, 0.9989], ["Ga", 0.4975, 0.5004, 0.9986], ["Ga", 0.6633, 0.8333, 0.9998], ["Ga", 0.4994, 0.0004, 0.9978], ["Ga", 0.6579, 0.3311, 0.0016], ["Ga", 0.8297, 0.6671, 0.0002], ["Ga", 0.8291, 0.1679, 0.9998], ["N", 0.1614, 0.6685, 0.0146], ["N", 0.3301, 0.9962, 0.0128], ["N", 0.1613, 0.1622, 0.0137], ["N", 0.3327, 0.5011, 0.0145], ["N", 0.4934, 0.8314, 0.0132], ["N", 0.4931, 0.3327, 0.0146], ["N", 0.6638, 0.6664, 0.014], ["N", 0.8321, 0.0022, 0.0135], ["N", 0.6627, 0.1662, 0.0145], ["N", 0.8277, 0.4989, 0.0149], ["N", 0.996, 0.8316, 0.0143], ["N", 0.9972, 0.3325, 0.0148], ["Ga", 0.1688, 0.6697, 0.0582], ["Ga", 0.3335, 0.9998, 0.0563], ["Ga", 0.166, 0.1652, 0.0569], ["Ga", 0.3343, 0.5006, 0.0572], ["Ga", 0.4995, 0.8337, 0.0566], ["Ga", 0.4981, 0.3333, 0.0573], ["Ga", 0.6657, 0.6664, 0.0571], ["Ga", 0.8336, 0.9999, 0.0568], ["Ga", 0.6657, 0.1658, 0.0573], ["Ga", 0.8306, 0.5001, 0.0587], ["Ga", 0.0, 0.8336, 0.0572], ["Ga", 0.9997, 0.3309, 0.0585], ["N", 0.0, 0.5, 0.0716], ["N", 0.1667, 0.8333, 0.0716], ["N", 0.0, 0.0, 0.0716], ["N", 0.1667, 0.3333, 0.0716], ["N", 0.3333, 0.6667, 0.0716], ["N", 0.3333, 0.1667, 0.0716], ["N", 0.5, 0.5, 0.0716], ["N", 0.6667, 0.8333, 0.0716], ["N", 0.5, 0.0, 0.0716], ["N", 0.6667, 0.3333, 0.0716], ["N", 0.8333, 0.6667, 0.0716], ["N", 0.8333, 0.1667, 0.0716], ["Ga", 0.0, 0.5, 0.1148], ["Ga", 0.1667, 0.8333, 0.1148], ["Ga", 0.0, 0.0, 0.1148], ["Ga", 0.1667, 0.3333, 0.1148], ["Ga", 0.3333, 0.6667, 0.1148], ["Ga", 0.3333, 0.1667, 0.1148], ["Ga", 0.5, 0.5, 0.1148], ["Ga", 0.6667, 0.8333, 0.1148], ["Ga", 0.5, 0.0, 0.1148], ["Ga", 0.6667, 0.3333, 0.1148], ["Ga", 0.8333, 0.6667, 0.1148], ["Ga", 0.8333, 0.1667, 0.1148], ["N", 0.1667, 0.6667, 0.129], ["N", 0.3333, 1.0, 0.129], ["N", 0.1667, 0.1667, 0.129], ["N", 0.3333, 0.5, 0.129], ["N", 0.5, 0.8333, 0.129], ["N", 0.5, 0.3333, 0.129], ["N", 0.6667, 0.6667, 0.129], ["N", 0.8333, 1.0, 0.129], ["N", 0.6667, 0.1667, 0.129], ["N", 0.8333, 0.5, 0.129], ["N", 0.0, 0.8333, 0.129], ["N", 1.0, 0.3333, 0.129], ["Ga", 0.1667, 0.6667, 0.1722], ["Ga", 0.3333, 1.0, 0.1722], ["Ga", 0.1667, 0.1667, 0.1722], ["Ga", 0.3333, 0.5, 0.1722], ["Ga", 0.5, 0.8333, 0.1722], ["Ga", 0.5, 0.3333, 0.1722], ["Ga", 0.6667, 0.6667, 0.1722], ["Ga", 0.8333, 1.0, 0.1722], ["Ga", 0.6667, 0.1667, 0.1722], ["Ga", 0.8333, 0.5, 0.1722], ["Ga", 0.0, 0.8333, 0.1722], ["Ga", 1.0, 0.3333, 0.1722], ["N", 0.0, 0.5, 0.1864], ["N", 0.1667, 0.8333, 0.1864], ["N", 0.0, 0.0, 0.1864], ["N", 0.1667, 0.3333, 0.1864], ["N", 0.3333, 0.6667, 0.1864], ["N", 0.3333, 0.1667, 0.1864], ["N", 0.5, 0.5, 0.1864], ["N", 0.6667, 0.8333, 0.1864], ["N", 0.5, 0.0, 0.1864], ["N", 0.6667, 0.3333, 0.1864], ["N", 0.8333, 0.6667, 0.1864], ["N", 0.8333, 0.1667, 0.1864], ["Ga", 0.0, 0.5, 0.2297], ["Ga", 0.1667, 0.8333, 0.2297], ["Ga", 0.0, 0.0, 0.2297], ["Ga", 0.1667, 0.3333, 0.2297], ["Ga", 0.3333, 0.6667, 0.2297], ["Ga", 0.3333, 0.1667, 0.2297], ["Ga", 0.5, 0.5, 0.2297], ["Ga", 0.6667, 0.8333, 0.2297], ["Ga", 0.5, 0.0, 0.2297], ["Ga", 0.6667, 0.3333, 0.2297], ["Ga", 0.8333, 0.6667, 0.2297], ["Ga", 0.8333, 0.1667, 0.2297], ["N", 0.1667, 0.6667, 0.2438], ["N", 0.3333, 1.0, 0.2438], ["N", 0.1667, 0.1667, 0.2438], ["N", 0.3333, 0.5, 0.2438], ["N", 0.5, 0.8333, 0.2438], ["N", 0.5, 0.3333, 0.2438], ["N", 0.6667, 0.6667, 0.2438], ["N", 0.8333, 1.0, 0.2438], ["N", 0.6667, 0.1667, 0.2438], ["N", 0.8333, 0.5, 0.2438], ["N", 0.0, 0.8333, 0.2438], ["N", 1.0, 0.3333, 0.2438], ["H", 0.3333, 1.0, 0.2664], ["H", 0.1667, 0.1667, 0.2664], ["H", 0.3333, 0.5, 0.2664], ["H", 0.5, 0.8333, 0.2664], ["H", 0.6667, 0.6667, 0.2664], ["H", 0.6667, 0.1667, 0.2664], ["H", 0.8333, 0.5, 0.2664], ["H", 0.0, 0.8333, 0.2664], ["H", 1.0, 0.3333, 0.2664], ["O", 0.6468, 0.8534, 0.9008], ["O", 0.0179, 0.0711, 0.844], ["Hf", 0.6128, 0.5228, 0.8168], ["O", 0.771, 0.1366, 0.9012], ["O", 0.8737, 0.7738, 0.7752], ["Hf", 0.2104, 0.7458, 0.8693], ["O", 0.8081, 0.6595, 0.9034], ["Y", 0.4925, 0.7764, 0.8172], ["O", 0.2906, 0.1301, 0.8417], ["O", 0.1269, 0.8527, 0.898], ["O", 0.8905, 0.0033, 0.7436], ["O", 0.8031, 0.289, 0.7387], ["O", 0.6257, 0.7433, 0.7246], ["O", 0.985, 0.4943, 0.6625], ["Hf", 0.1828, 0.2002, 0.688], ["O", 0.0963, 0.2836, 0.9044], ["O", 0.6755, 0.0439, 0.7063], ["O", 0.621, 0.9248, 0.7756], ["O", 0.3826, 0.8918, 0.724], ["O", 0.94, 0.7778, 0.7113], ["Y", 0.3757, 0.5195, 0.7583], ["O", 0.5079, 0.5, 0.9577], ["Y", 0.3243, 0.9921, 0.9297], ["O", 0.4208, 0.3943, 0.8379], ["O", 0.9433, 0.9417, 0.8987], ["O", 0.3551, 0.3455, 0.7183], ["Hf", 0.9922, 0.7292, 0.8083], ["O", 0.2898, 0.6246, 0.8493], ["Hf", 0.7201, 0.825, 0.7624], ["Y", 0.3366, 0.0055, 0.8133], ["O", 0.0778, 0.5821, 0.8956], ["Y", 0.8705, 0.5208, 0.8732], ["O", 0.127, 0.8688, 0.8402], ["O", 0.4296, 0.3711, 0.7796], ["O", 0.1641, 0.8279, 0.6629], ["Hf", 0.3754, 0.2137, 0.7513], ["O", 0.3108, 0.6502, 0.7857], ["Y", 0.486, 0.8042, 0.6926], ["O", 0.515, 0.0228, 0.9567], ["O", 0.1654, 0.3627, 0.8437], ["O", 0.8147, 0.687, 0.8324], ["Y", 0.7243, 0.2866, 0.8166], ["Y", 0.4802, 0.2574, 0.8699], ["O", 0.1646, 0.8548, 0.7791], ["O", 0.5059, 0.4192, 0.9026], ["Y", 0.4715, 0.7401, 0.9313], ["Y", 0.522, 0.3593, 0.6861], ["O", 0.2066, 0.3515, 0.6595], ["Hf", 0.6804, 0.2058, 0.9328], ["Hf", 1.0, 0.6758, 0.6834], ["O", 0.0281, 0.0418, 0.6635], ["O", 0.5474, 0.1352, 0.8403], ["Y", 0.8476, 0.03, 0.6899], ["Y", 0.5832, 0.0672, 0.7462], ["Y", 0.2234, 0.248, 0.8131], ["Y", 0.7695, 0.2787, 0.6888], ["O", 0.8305, 0.6541, 0.9593], ["Y", 0.8232, 0.0059, 0.9319], ["Y", 0.0504, 0.9303, 0.7487], ["Y", 0.9583, 0.2122, 0.8675], ["Y", 0.9631, 0.2303, 0.7562], ["Hf", 0.354, 0.5018, 0.865], ["O", 0.548, 0.6469, 0.8479], ["Y", 0.7225, 0.6824, 0.6884], ["O", 0.3163, 0.612, 0.7219], ["O", 0.5422, 0.5353, 0.6613], ["O", 0.689, 0.8429, 0.6636], ["O", 0.6572, 0.3426, 0.9611], ["O", 0.5196, 0.1294, 0.9036], ["O", 0.5045, 0.1919, 0.7173], ["O", 0.1664, 0.3664, 0.7768], ["O", 0.3706, 0.8344, 0.9007], ["O", 0.8238, 0.1822, 0.9591], ["Hf", 0.6676, 0.4996, 0.9321], ["O", 0.7547, 0.3917, 0.9111], ["O", 0.1375, 0.8314, 0.9573], ["O", 0.2721, 0.1365, 0.8992], ["O", 0.1996, 0.112, 0.7751], ["O", 0.8574, 0.6697, 0.6558], ["O", 0.9707, 0.9597, 0.9577], ["O", 0.2137, 0.068, 0.7166], ["O", 0.5784, 0.6572, 0.7871], ["O", 0.7353, 0.4931, 0.7059], ["O", 0.6842, 0.9363, 0.8419], ["O", 0.659, 0.8417, 0.9598], ["Y", 0.5689, 0.9905, 0.874], ["O", 0.3244, 0.6585, 0.6617], ["Y", 0.1307, 0.4712, 0.9289], ["Y", 0.0917, 0.4753, 0.8138], ["O", 0.3794, 0.8713, 0.84], ["O", 0.3344, 0.1815, 0.6619], ["O", 0.6711, 0.4196, 0.8465], ["O", 0.8997, 0.2778, 0.7961], ["O", 0.0486, 0.5869, 0.7178], ["Y", 0.1639, 0.4889, 0.6884], ["Hf", 0.9728, 0.8101, 0.931], ["Hf", 0.1234, 0.0095, 0.8702], ["O", 0.0469, 0.25, 0.7085], ["O", 0.3374, 0.5353, 0.9082], ["O", 0.2863, 0.6478, 0.9598], ["O", 0.8523, 0.184, 0.6598], ["O", 0.475, 0.1346, 0.7766], ["O", 0.0408, 0.6203, 0.838], ["Y", 0.2163, 0.7113, 0.752], ["O", 0.8859, 0.3492, 0.8509], ["O", 0.7099, 0.4532, 0.7885], ["Y", 0.7573, 0.8122, 0.8656], ["O", 0.3254, 0.1583, 0.9588], ["Y", 0.303, 0.3088, 0.9306], ["Y", 0.8351, 0.4982, 0.7492], ["Y", 0.3458, 0.0068, 0.6878], ["O", 0.6385, 0.2973, 0.6575], ["O", 0.1671, 0.3418, 0.9612], ["O", 0.4814, 0.9659, 0.6611], ["O", 0.011, 0.586, 0.7806]]}, "structure_after_r2scan": {"lattice_angstrom": [[9.567, 5.524, 0.0], [-9.567, 5.524, 0.0], [0.0, 0.0, 45.236]], "sites_fractional": [["Ga", 0.0001, 0.5006, 0.6192], ["Ga", 0.1672, 0.8322, 0.6199], ["Ga", 0.0066, 0.0052, 0.6216], ["Ga", 0.1747, 0.3377, 0.6188], ["Ga", 0.3334, 0.667, 0.6212], ["Ga", 0.3369, 0.1707, 0.6198], ["Ga", 0.5054, 0.5075, 0.6216], ["Ga", 0.6716, 0.8343, 0.6223], ["Ga", 0.5037, 0.0001, 0.6213], ["Ga", 0.6685, 0.3346, 0.6177], ["Ga", 0.8349, 0.6659, 0.6169], ["Ga", 0.8385, 0.168, 0.6196], ["N", 0.1683, 0.6681, 0.6057], ["N", 0.3355, 0.0011, 0.6072], ["N", 0.1703, 0.1685, 0.6057], ["N", 0.3397, 0.5053, 0.6058], ["N", 0.5039, 0.8335, 0.6074], ["N", 0.5009, 0.3379, 0.6059], ["N", 0.67, 0.6707, 0.6057], ["N", 0.8376, 0.9997, 0.6069], ["N", 0.6693, 0.1653, 0.6058], ["N", 0.8355, 0.4995, 0.6042], ["N", 0.004, 0.838, 0.6063], ["N", 0.0051, 0.3356, 0.6061], ["Ga", 0.1673, 0.6669, 0.5628], ["Ga", 0.3339, 0.0002, 0.5634], ["Ga", 0.1668, 0.1665, 0.5628], ["Ga", 0.3349, 0.5013, 0.563], ["Ga", 0.5008, 0.8332, 0.5638], ["Ga", 0.4996, 0.3345, 0.5629], ["Ga", 0.6661, 0.6673, 0.5628], ["Ga", 0.8336, 0.9992, 0.5635], ["Ga", 0.6668, 0.1658, 0.5629], ["Ga", 0.8338, 0.4997, 0.5619], ["Ga", 0.0011, 0.835, 0.563], ["Ga", 0.0006, 0.3336, 0.5628], ["N", 0.0, 0.5, 0.5487], ["N", 0.1667, 0.8333, 0.5487], ["N", 0.0, 0.0, 0.5487], ["N", 0.1667, 0.3333, 0.5487], ["N", 0.3333, 0.6667, 0.5487], ["N", 0.3333, 0.1667, 0.5487], ["N", 0.5, 0.5, 0.5487], ["N", 0.6667, 0.8333, 0.5487], ["N", 0.5, 0.0, 0.5487], ["N", 0.6667, 0.3333, 0.5487], ["N", 0.8333, 0.6667, 0.5487], ["N", 0.8333, 0.1667, 0.5487], ["Ga", 0.0, 0.5, 0.5054], ["Ga", 0.1667, 0.8333, 0.5054], ["Ga", 0.0, 0.0, 0.5054], ["Ga", 0.1667, 0.3333, 0.5054], ["Ga", 0.3333, 0.6667, 0.5054], ["Ga", 0.3333, 0.1667, 0.5054], ["Ga", 0.5, 0.5, 0.5054], ["Ga", 0.6667, 0.8333, 0.5054], ["Ga", 0.5, 0.0, 0.5054], ["Ga", 0.6667, 0.3333, 0.5054], ["Ga", 0.8333, 0.6667, 0.5054], ["Ga", 0.8333, 0.1667, 0.5054], ["N", 0.1667, 0.6667, 0.4913], ["N", 0.3333, 1.0, 0.4913], ["N", 0.1667, 0.1667, 0.4913], ["N", 0.3333, 0.5, 0.4913], ["N", 0.5, 0.8333, 0.4913], ["N", 0.5, 0.3333, 0.4913], ["N", 0.6667, 0.6667, 0.4913], ["N", 0.8333, 1.0, 0.4913], ["N", 0.6667, 0.1667, 0.4913], ["N", 0.8333, 0.5, 0.4913], ["N", 0.0, 0.8333, 0.4913], ["N", 1.0, 0.3333, 0.4913], ["Ga", 0.1667, 0.6667, 0.448], ["Ga", 0.3333, 1.0, 0.448], ["Ga", 0.1667, 0.1667, 0.448], ["Ga", 0.3333, 0.5, 0.448], ["Ga", 0.5, 0.8333, 0.448], ["Ga", 0.5, 0.3333, 0.448], ["Ga", 0.6667, 0.6667, 0.448], ["Ga", 0.8333, 1.0, 0.448], ["Ga", 0.6667, 0.1667, 0.448], ["Ga", 0.8333, 0.5, 0.448], ["Ga", 0.0, 0.8333, 0.448], ["Ga", 1.0, 0.3333, 0.448], ["N", 0.0, 0.5, 0.4339], ["N", 0.1667, 0.8333, 0.4339], ["N", 0.0, 0.0, 0.4339], ["N", 0.1667, 0.3333, 0.4339], ["N", 0.3333, 0.6667, 0.4339], ["N", 0.3333, 0.1667, 0.4339], ["N", 0.5, 0.5, 0.4339], ["N", 0.6667, 0.8333, 0.4339], ["N", 0.5, 0.0, 0.4339], ["N", 0.6667, 0.3333, 0.4339], ["N", 0.8333, 0.6667, 0.4339], ["N", 0.8333, 0.1667, 0.4339], ["Ga", 0.0, 0.5, 0.3906], ["Ga", 0.1667, 0.8333, 0.3906], ["Ga", 0.0, 0.0, 0.3906], ["Ga", 0.1667, 0.3333, 0.3906], ["Ga", 0.3333, 0.6667, 0.3906], ["Ga", 0.3333, 0.1667, 0.3906], ["Ga", 0.5, 0.5, 0.3906], ["Ga", 0.6667, 0.8333, 0.3906], ["Ga", 0.5, 0.0, 0.3906], ["Ga", 0.6667, 0.3333, 0.3906], ["Ga", 0.8333, 0.6667, 0.3906], ["Ga", 0.8333, 0.1667, 0.3906], ["N", 0.1667, 0.6667, 0.3764], ["N", 0.3333, 1.0, 0.3764], ["N", 0.1667, 0.1667, 0.3764], ["N", 0.3333, 0.5, 0.3764], ["N", 0.5, 0.8333, 0.3764], ["N", 0.5, 0.3333, 0.3764], ["N", 0.6667, 0.6667, 0.3764], ["N", 0.8333, 1.0, 0.3764], ["N", 0.6667, 0.1667, 0.3764], ["N", 0.8333, 0.5, 0.3764], ["N", 0.0, 0.8333, 0.3764], ["N", 1.0, 0.3333, 0.3764], ["H", 0.3333, 1.0, 0.3539], ["H", 0.1667, 0.1667, 0.3539], ["H", 0.3333, 0.5, 0.3539], ["H", 0.5, 0.8333, 0.3539], ["H", 0.6667, 0.6667, 0.3539], ["H", 0.6667, 0.1667, 0.3539], ["H", 0.8333, 0.5, 0.3539], ["H", 0.0, 0.8333, 0.3539], ["H", 1.0, 0.3333, 0.3539], ["Ga", 0.9962, 0.499, 0.0087], ["Ga", 0.1607, 0.8322, 0.9981], ["Ga", 0.9964, 0.9948, 0.9991], ["Ga", 0.1656, 0.332, 0.9992], ["Ga", 0.3266, 0.6627, 0.0], ["Ga", 0.331, 0.1635, 0.9993], ["Ga", 0.4993, 0.4985, 0.9992], ["Ga", 0.6647, 0.832, 0.0002], ["Ga", 0.4997, 0.9986, 0.9973], ["Ga", 0.6587, 0.3296, 0.0015], ["Ga", 0.8308, 0.6663, 0.0007], ["Ga", 0.8286, 0.1665, 0.0002], ["N", 0.1624, 0.668, 0.0147], ["N", 0.3311, 0.9952, 0.0129], ["N", 0.1624, 0.1632, 0.0134], ["N", 0.3321, 0.4989, 0.0139], ["N", 0.4954, 0.8313, 0.0135], ["N", 0.4945, 0.3309, 0.015], ["N", 0.6648, 0.6654, 0.0144], ["N", 0.8325, 0.0013, 0.0139], ["N", 0.662, 0.1643, 0.0144], ["N", 0.8281, 0.4975, 0.015], ["N", 0.9972, 0.8307, 0.0147], ["N", 0.9981, 0.332, 0.0145], ["Ga", 0.1686, 0.6697, 0.0581], ["Ga", 0.3337, 0.9996, 0.0562], ["Ga", 0.1662, 0.1658, 0.0566], ["Ga", 0.3338, 0.4999, 0.0569], ["Ga", 0.4997, 0.834, 0.0566], ["Ga", 0.4984, 0.333, 0.0574], ["Ga", 0.6658, 0.6664, 0.0572], ["Ga", 0.8336, 0.9998, 0.0569], ["Ga", 0.6652, 0.1654, 0.0572], ["Ga", 0.8307, 0.4999, 0.0585], ["Ga", 0.0002, 0.8335, 0.0572], ["Ga", 0.0001, 0.331, 0.0581], ["N", 0.0, 0.5, 0.0716], ["N", 0.1667, 0.8333, 0.0716], ["N", 0.0, 0.0, 0.0716], ["N", 0.1667, 0.3333, 0.0716], ["N", 0.3333, 0.6667, 0.0716], ["N", 0.3333, 0.1667, 0.0716], ["N", 0.5, 0.5, 0.0716], ["N", 0.6667, 0.8333, 0.0716], ["N", 0.5, 0.0, 0.0716], ["N", 0.6667, 0.3333, 0.0716], ["N", 0.8333, 0.6667, 0.0716], ["N", 0.8333, 0.1667, 0.0716], ["Ga", 0.0, 0.5, 0.1148], ["Ga", 0.1667, 0.8333, 0.1148], ["Ga", 0.0, 0.0, 0.1148], ["Ga", 0.1667, 0.3333, 0.1148], ["Ga", 0.3333, 0.6667, 0.1148], ["Ga", 0.3333, 0.1667, 0.1148], ["Ga", 0.5, 0.5, 0.1148], ["Ga", 0.6667, 0.8333, 0.1148], ["Ga", 0.5, 0.0, 0.1148], ["Ga", 0.6667, 0.3333, 0.1148], ["Ga", 0.8333, 0.6667, 0.1148], ["Ga", 0.8333, 0.1667, 0.1148], ["N", 0.1667, 0.6667, 0.129], ["N", 0.3333, 1.0, 0.129], ["N", 0.1667, 0.1667, 0.129], ["N", 0.3333, 0.5, 0.129], ["N", 0.5, 0.8333, 0.129], ["N", 0.5, 0.3333, 0.129], ["N", 0.6667, 0.6667, 0.129], ["N", 0.8333, 1.0, 0.129], ["N", 0.6667, 0.1667, 0.129], ["N", 0.8333, 0.5, 0.129], ["N", 0.0, 0.8333, 0.129], ["N", 1.0, 0.3333, 0.129], ["Ga", 0.1667, 0.6667, 0.1722], ["Ga", 0.3333, 1.0, 0.1722], ["Ga", 0.1667, 0.1667, 0.1722], ["Ga", 0.3333, 0.5, 0.1722], ["Ga", 0.5, 0.8333, 0.1722], ["Ga", 0.5, 0.3333, 0.1722], ["Ga", 0.6667, 0.6667, 0.1722], ["Ga", 0.8333, 1.0, 0.1722], ["Ga", 0.6667, 0.1667, 0.1722], ["Ga", 0.8333, 0.5, 0.1722], ["Ga", 0.0, 0.8333, 0.1722], ["Ga", 1.0, 0.3333, 0.1722], ["N", 0.0, 0.5, 0.1864], ["N", 0.1667, 0.8333, 0.1864], ["N", 0.0, 0.0, 0.1864], ["N", 0.1667, 0.3333, 0.1864], ["N", 0.3333, 0.6667, 0.1864], ["N", 0.3333, 0.1667, 0.1864], ["N", 0.5, 0.5, 0.1864], ["N", 0.6667, 0.8333, 0.1864], ["N", 0.5, 0.0, 0.1864], ["N", 0.6667, 0.3333, 0.1864], ["N", 0.8333, 0.6667, 0.1864], ["N", 0.8333, 0.1667, 0.1864], ["Ga", 0.0, 0.5, 0.2297], ["Ga", 0.1667, 0.8333, 0.2297], ["Ga", 0.0, 0.0, 0.2297], ["Ga", 0.1667, 0.3333, 0.2297], ["Ga", 0.3333, 0.6667, 0.2297], ["Ga", 0.3333, 0.1667, 0.2297], ["Ga", 0.5, 0.5, 0.2297], ["Ga", 0.6667, 0.8333, 0.2297], ["Ga", 0.5, 0.0, 0.2297], ["Ga", 0.6667, 0.3333, 0.2297], ["Ga", 0.8333, 0.6667, 0.2297], ["Ga", 0.8333, 0.1667, 0.2297], ["N", 0.1667, 0.6667, 0.2438], ["N", 0.3333, 1.0, 0.2438], ["N", 0.1667, 0.1667, 0.2438], ["N", 0.3333, 0.5, 0.2438], ["N", 0.5, 0.8333, 0.2438], ["N", 0.5, 0.3333, 0.2438], ["N", 0.6667, 0.6667, 0.2438], ["N", 0.8333, 1.0, 0.2438], ["N", 0.6667, 0.1667, 0.2438], ["N", 0.8333, 0.5, 0.2438], ["N", 0.0, 0.8333, 0.2438], ["N", 1.0, 0.3333, 0.2438], ["H", 0.3333, 1.0, 0.2664], ["H", 0.1667, 0.1667, 0.2664], ["H", 0.3333, 0.5, 0.2664], ["H", 0.5, 0.8333, 0.2664], ["H", 0.6667, 0.6667, 0.2664], ["H", 0.6667, 0.1667, 0.2664], ["H", 0.8333, 0.5, 0.2664], ["H", 0.0, 0.8333, 0.2664], ["H", 1.0, 0.3333, 0.2664], ["O", 0.6528, 0.8749, 0.9009], ["O", 0.9801, 0.0467, 0.8499], ["Hf", 0.6191, 0.5334, 0.821], ["O", 0.7934, 0.1532, 0.9014], ["O", 0.8711, 0.7871, 0.7791], ["Hf", 0.2063, 0.7433, 0.8682], ["O", 0.8106, 0.6564, 0.9041], ["Y", 0.478, 0.7597, 0.8188], ["O", 0.2741, 0.129, 0.8413], ["O", 0.1228, 0.8481, 0.8975], ["O", 0.8789, 0.9917, 0.7433], ["O", 0.7841, 0.2527, 0.7303], ["O", 0.6003, 0.7144, 0.7278], ["O", 0.9998, 0.5098, 0.6599], ["Hf", 0.1847, 0.1988, 0.6874], ["O", 0.1639, 0.3337, 0.8962], ["O", 0.6561, 0.9923, 0.7085], ["O", 0.61, 0.9136, 0.7768], ["O", 0.3701, 0.8797, 0.7238], ["O", 0.9368, 0.7853, 0.7096], ["Y", 0.3769, 0.5186, 0.7565], ["O", 0.5104, 0.4889, 0.9589], ["Y", 0.3236, 0.9921, 0.929], ["O", 0.4195, 0.3967, 0.8387], ["O", 0.9435, 0.9388, 0.9019], ["O", 0.3509, 0.3367, 0.7173], ["Hf", 0.985, 0.7247, 0.8077], ["O", 0.2865, 0.6191, 0.8511], ["Hf", 0.7081, 0.8147, 0.7638], ["Y", 0.3253, 0.0036, 0.8127], ["O", 0.076, 0.5759, 0.8948], ["Y", 0.8682, 0.5218, 0.8726], ["O", 0.1184, 0.8668, 0.8396], ["O", 0.4185, 0.362, 0.7771], ["O", 0.1556, 0.8213, 0.662], ["Hf", 0.3699, 0.2043, 0.7497], ["O", 0.3008, 0.6376, 0.7851], ["Y", 0.4764, 0.7852, 0.6943], ["O", 0.5129, 0.0094, 0.9559], ["O", 0.1558, 0.3571, 0.8389], ["O", 0.8162, 0.6848, 0.836], ["Y", 0.7079, 0.2841, 0.8159], ["Y", 0.4686, 0.2522, 0.8699], ["O", 0.1597, 0.8502, 0.779], ["O", 0.5079, 0.4135, 0.9034], ["Y", 0.4789, 0.7697, 0.9319], ["Y", 0.5235, 0.3578, 0.6864], ["O", 0.2023, 0.3481, 0.6592], ["Hf", 0.6881, 0.2087, 0.9319], ["Hf", 0.9919, 0.6691, 0.683], ["O", 0.0291, 0.0375, 0.6628], ["O", 0.5309, 0.1309, 0.8401], ["Y", 0.8508, 0.0164, 0.6905], ["Y", 0.5724, 0.0479, 0.7469], ["Y", 0.2371, 0.2615, 0.8097], ["Y", 0.6939, 0.191, 0.6852], ["O", 0.8319, 0.651, 0.9601], ["Y", 0.8249, 0.0048, 0.9332], ["Y", 0.042, 0.9238, 0.749], ["Y", 0.971, 0.2274, 0.868], ["Y", 0.953, 0.2197, 0.7533], ["Hf", 0.337, 0.4881, 0.8676], ["O", 0.5505, 0.647, 0.8505], ["Y", 0.7149, 0.6743, 0.6914], ["O", 0.3011, 0.5995, 0.7213], ["O", 0.5345, 0.5301, 0.662], ["O", 0.685, 0.8333, 0.6641], ["O", 0.6599, 0.338, 0.9611], ["O", 0.5248, 0.1327, 0.9037], ["O", 0.4978, 0.1741, 0.715], ["O", 0.1512, 0.3552, 0.7747], ["O", 0.3679, 0.8419, 0.8992], ["O", 0.8217, 0.1778, 0.9598], ["Hf", 0.6714, 0.4978, 0.9324], ["O", 0.7637, 0.3948, 0.9115], ["O", 0.1399, 0.8309, 0.9574], ["O", 0.2684, 0.1309, 0.8997], ["O", 0.2, 0.1046, 0.7752], ["O", 0.8417, 0.6535, 0.657], ["O", 0.9709, 0.9575, 0.959], ["O", 0.2079, 0.0617, 0.7167], ["O", 0.5715, 0.6493, 0.7893], ["O", 0.7102, 0.4935, 0.713], ["O", 0.6688, 0.9314, 0.8402], ["O", 0.663, 0.8386, 0.9603], ["Y", 0.5649, 0.9934, 0.8723], ["O", 0.3178, 0.658, 0.6615], ["Y", 0.1583, 0.4939, 0.9282], ["Y", 0.0752, 0.4666, 0.8106], ["O", 0.3688, 0.866, 0.8386], ["O", 0.3344, 0.1753, 0.6617], ["O", 0.6661, 0.4126, 0.8482], ["O", 0.873, 0.3078, 0.7848], ["O", 0.034, 0.5773, 0.7177], ["Y", 0.148, 0.4785, 0.6875], ["Hf", 0.9721, 0.8072, 0.9315], ["Hf", 0.1156, 0.0038, 0.8707], ["O", 0.0442, 0.2366, 0.7081], ["O", 0.3666, 0.5687, 0.9093], ["O", 0.292, 0.656, 0.9605], ["O", 0.8413, 0.1633, 0.6601], ["O", 0.4767, 0.1343, 0.7761], ["O", 0.0388, 0.6172, 0.8372], ["Y", 0.2046, 0.7011, 0.7518], ["O", 0.8845, 0.3419, 0.8459], ["O", 0.7129, 0.464, 0.7905], ["Y", 0.7604, 0.8285, 0.8652], ["O", 0.3289, 0.1568, 0.9592], ["Y", 0.3163, 0.3128, 0.9318], ["Y", 0.8251, 0.4565, 0.7499], ["Y", 0.3278, 0.9916, 0.688], ["O", 0.6563, 0.3227, 0.6574], ["O", 0.1623, 0.3391, 0.9592], ["O", 0.4991, 0.996, 0.6624], ["O", 0.0049, 0.5889, 0.7791]]}, "definitions": "The barrier for holes is the channel's valence edge less the insulator's, and that for electrons is the insulator's conduction edge less the channel's. By our own rule, the glass's valence edge passes over one filled level for every 20 anions, which in oxides usually puts it 0.2 to 0.7 eV under the highest, and with nitrogen can put it further. Its conduction edge passes over up to as many empty levels that are spread over fewer than ten atoms.", "run_times": ["r²SCAN and HSE06 on the channel's crystal (4 atoms): 11 s on 16 vCPUs (Intel Xeon).", "melt, quench and vibrations of the glass with PET-MAD, 6 runs (98 atoms): 1,055 to 2,148 s each on 4 vCPUs (AMD EPYC, Intel Xeon).", "r²SCAN relaxation of the glass in the DFT code, 6 runs (98 atoms): 150 to 453 s each on 16 vCPUs (AMD EPYC, Intel Xeon).", "levels of the glass in the DFT code, once with HSE06 and twice with dielectric-dependent PBE0, 6 runs (98 atoms): 297 to 705 s each on 16 vCPUs (AMD EPYC, Intel Xeon).", "melt and quench of the insulator on the channel with PET-MAD, 10 runs (283 atoms): 652 to 1,603 s each on 16 vCPUs (AMD EPYC, Intel Xeon).", "r²SCAN relaxation of the stack in the DFT code, 10 runs (373 atoms): 377 to 908 s each on 16 vCPUs (AMD EPYC, Intel Xeon)."]}